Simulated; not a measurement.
{"formula": "EuCd2P2", "space_group": "P-3m1", "property": "relaxed structure and ground state", "method": {"name": "B3LYP", "program": "our DFT code", "in_general": "The crystal is relaxed with density functional theory in our DFT code, a plane-wave PAW code, using B3LYP, a hybrid functional that was fitted to molecules, with a fifth of exact exchange, with spin. DFT starts from a learned potential's guess (PET-MAD or PET-OMat) where that lies near the starting structure, and from the starting structure too where the guess goes far. A few collinear magnetic orders are tried wherever a moment survives, and the relaxation keeps the starting symmetry unless such an order lowers it. All this is at 0 K, for perfectly ordered crystals, without zero-point energy, spin–orbit coupling, a Hubbard U or long-range dispersion forces. Here r²SCAN relaxes each crystal first and searches its magnetic orders. B3LYP then relaxes it again on a coarser k-mesh, and its energy is corrected to the usual mesh by the change that r²SCAN shows between the two. In HSE06, where we tested it, that leaves an error of about 2 meV per atom in an insulator, and up to 20 in a metal. Where both functionals give a crystal no moments and a gap of over 0.15 eV, and r²SCAN shows that the coarser mesh displaces its structure, that is corrected in the same way.", "caveats": ["With divalent europium a hybrid's gap can depend on the code. In HSE06, on the same structures of 18 such crystals, VASP's gap was 6 to about 75% narrower than that of our DFT code, with a median of 13%. The difference was mostly about 0.2 eV, so it matters most in narrow gaps. Our DFT code is probably nearer to HSE06's own result, since its all-electron and PAW gaps agreed within 3% in three such crystals, though no independent code has confirmed that."]}, "notes": ["Eu's 4f electrons are in the valence. Functionals often place such levels poorly, and we haven't tested B3LYP on them."], "caution": "Some of these results are doubtful; see the notes after them.", "values": {"volume_Å3_per_atom": 24.76, "density_g_per_cm3": 5.89, "formation_energy_eV_per_atom": -0.726, "band_gap_eV": 1.07, "least_direct_gap_eV": 1.07, "magnetic_order": "ferromagnetic", "net_spin_moment_μB_per_formula_unit": 7.0, "largest_atomic_spin_moment_μB": 6.91}, "structure": {"cell": {"a": 4.41, "c": 7.351}, "sites": [["Eu", "1a", 0, 0, 0], ["Cd", "2d", "1/3", "2/3", 0.3625], ["P", "2d", "1/3", "2/3", 0.7487]], "relaxed_in": "B3LYP", "starting_structure": "a calculated one from the Materials Project", "before_relaxation": {"space_group": "P-3m1", "cell": {"a": 4.34, "c": 7.133}, "sites": [["Eu", "1a", 0, 0, 0], ["Cd", "2d", "1/3", "2/3", 0.3616], ["P", "2d", "1/3", "2/3", 0.753]]}}, "notes_on_the_results": {"notes": ["Relaxed EuCd₂P₂: space group P-3m1, 5 atoms in the primitive cell, 24.76 Å³ per atom, 5.89 g/cm³", "Neighbours: Eu has 6 P at 3.15 Å and 6 Cd at 3.69 Å [EuP₆ octahedron]. Cd has 4 P (3 at 2.67 and 1 at 2.84 Å), 3 Cd at 3.25 Å and 3 Eu at 3.69 Å [CdP₄ tetrahedron]. P has 4 Cd (3 at 2.67 and 1 at 2.84 Å) and 3 Eu at 3.15 Å.", "Formation energy: −0.726 eV per atom, from distorted bcc Eu (space group Cmme, antiferromagnetic in the lowest state that our search found in B3LYP), hcp Cd (space group P6_3/mmc) and black P (space group Cmce; measured enthalpies usually start from red P or else from white P, which lies higher).", "Magnetism: undecided, since B3LYP can't rank its best parallel and opposed orders. The results here are for the one that is ferromagnetic, with a net moment of 7.00 μB per formula unit (μ₀M = 0.659 T). The moments within atomic spheres, whose radii are about 0.4 of each atom's shortest bond and so grow with it, are Eu 6.91 μB. r²SCAN searched the magnetic orders from five collinear starts, and its best with opposed spins was then relaxed in B3LYP too. In B3LYP that lies 0.3 meV per Eu above parallel spins, which is too little to rank them. In r²SCAN itself, the best order with opposed spins lies 1.8 meV per Eu above parallel spins. The parallel state has little or no gap there.", "B3LYP began from r²SCAN's result, and ran on a coarser k-mesh. r²SCAN makes this crystal a metal, unlike B3LYP, so it can't correct the energy for that mesh, which may leave it off by a few meV per atom.", "r²SCAN had relaxed the crystal to 23.15 Å³ per atom.", "Band gap (B3LYP): 1.07 eV, direct, at Γ. Both edges belong to the majority spin. On this structure r²SCAN has no gap."]}, "run_times": {"this_calculation": ["Our DFT code, r²SCAN single point, 10 runs (spin-polarised): from 7 s (5 atoms, 108 k-points) to 32 s (5 atoms, 972 k-points) on 4 vCPUs, summing to 2.0 min.", "Our DFT code, r²SCAN single point, 5 runs (spin-polarised): from 8 s (10 atoms, 450 k-points) to 13 s (20 atoms, 128 k-points, light settings) on 16 vCPUs (AMD EPYC), summing to 51 s.", "Our DFT code, r²SCAN relaxation (5 atoms, 450 k-points, spin-polarised, 5 steps): 8 s on 16 vCPUs (AMD EPYC).", "Our DFT code, B3LYP single point, 3 runs (spin-polarised): from 18 s (5 atoms, 144 k-points) to 31 s (10 atoms, 72 k-points) on 16 vCPUs (AMD EPYC), summing to 80 s.", "Our DFT code, PBEsol+U single point, 4 runs (spin-polarised): from 4 s (10 atoms, 16 k-points) to 6 s (5 atoms, 36 k-points) on 4 vCPUs (AMD EPYC), summing to 20 s.", "Our DFT code, PBEsol+U search for the lowest filling of the orbitals, 2 runs (spin-polarised, light settings): 6 s (5 atoms, 36 k-points) and 7 s (10 atoms, 16 k-points) on 4 vCPUs (AMD EPYC).", "Our DFT code, B3LYP single point, 2 runs (spin-polarised): 34 s (5 atoms, 144 k-points) and 3.2 min (10 atoms, 72 k-points) on 16 vCPUs.", "Our DFT code, B3LYP relaxation, 2 runs (spin-polarised): 92 s (5 atoms, 144 k-points, 7 steps) and 4.8 min (10 atoms, 72 k-points, 6 steps) on 16 vCPUs.", "Our DFT code, r²SCAN single point with band energies, 2 runs (5 atoms, 847 k-points, spin-polarised): 11 s (bands at 237 k-points) and 12 s (bands at 738 k-points) on 16 vCPUs (AMD EPYC).", "Our DFT code, r²SCAN single point with band energies (5 atoms, 847 k-points, bands at 4 k-points, spin-polarised): 14 s on 4 vCPUs (AMD EPYC).", "Our DFT code, B3LYP single point with band energies (5 atoms, 144 k-points, bands at 1 k-point, spin-polarised): 28 s on 16 vCPUs (AMD EPYC).", "Together these used 3.7 vCPU-hours."]}}